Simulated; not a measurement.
{"formula": "Y2S3", "space_group": "Pnma", "property": "point defect", "of": {"defect": "Fe on Y's site", "site": ["Y", "4c", 0.0099, 0.25, 0.1869]}, "method": {"name": "HSE06 supercell at one k-point, with the atoms held where r²SCAN left them after a search in PBEsol, and corrected for its size", "program": "VASP 6.6.1, with our DFT code for the band gap and the permittivities, and pydefect 0.10.1 for the correction", "known_error": "Twelve levels of V to Ni in five semiconductors, none an oxide or halide, lay 0.2 eV too near the valence band on average and up to 0.75."}, "notes": ["Only the nearest neighbours are listed, so longer bonds may be left out.", "The remaining notes are on the crystal's structure and ground state.", "A real form can lie above another if it is made at high pressure or temperature. DFT can also misrank two forms, as r²SCAN puts rutile above anatase, and hcp Co above bcc."], "caution": "Some of these results are doubtful; see the notes after them.", "values": {"host_band_gap_eV": 1.45, "stable_charges": [2, 0, -1], "transition_levels": [{"charges": "+2/0", "above_valence_band_eV": 0.24, "below_conduction_band_eV": 1.21}, {"charges": "0/-1", "above_valence_band_eV": 0.54, "below_conduction_band_eV": 0.92}]}, "structure": {"cell": {"a": 10.638, "b": 3.872, "c": 10.512}, "sites": [["Y", "4c", 0.0099, 0.25, 0.1869], ["Y", "4c", 0.1916, 0.25, 0.5046], ["S", "4c", 0.1188, 0.25, 0.9445], ["S", "4c", 0.273, 0.25, 0.1949], ["S", "4c", 0.4535, 0.25, 0.8729]], "relaxed_in": "r²SCAN", "starting_structure": "a calculated one from the Materials Project"}, "ground_state": {"method": "r²SCAN", "program": "our DFT code", "energy_above_hull_meV_per_atom": 17, "magnetic_order": "none"}, "notes_on_the_results": {"notes": ["Charges from +3 to −3 were calculated, in a supercell of 60 atoms whose images lie 10.5 Å apart. There, at one mean-value k-point, away from Γ, VASP relaxed 43 defect structures with PBEsol, and then, with r²SCAN, the best at each charge that the defect held. A relaxation stops, often at its first step in the second functional, once it is predicted to gain under 4 meV more in the first or 8 meV in the second, and that gain is counted. One that runs out of steps may have up to 50 meV left. The size correction (after Kumagai and Oba) uses a static permittivity of 16.5 to 18.2 by axis. Of two sites it is on the one that is lowest at a charge of −1, by 0.10 eV in PBEsol. Its other charges were started only there, and on another site its levels may differ.", "VASP then ran HSE06 on six of the defect's structures and on the perfect cell, with the atoms held. Those are the states that were stable in r²SCAN or might become so, with any other spin that lay lowest in PBEsol but that neither of the two could hold, and the hybrid hasn't tested any other charge. The valence-band top is the perfect cell's highest level, moved by r²SCAN's step from its k-point to the true top, and the gap of 1.5 eV is HSE06's by our DFT code.", "As the Fermi level rises through the gap, the defect's charge goes from +2 to 0, then −1. (+2/0) lies 0.24 eV above the valence-band top and 1.21 eV below the conduction-band bottom. It takes more than one electron at once (negative U), and there the charge +1 lies 0.33 eV higher. (0/−1) lies 0.54 eV above the valence-band top and 0.92 eV below the conduction-band bottom.", "Counting from the valence-band top, the study from r²SCAN's energies, in the same gap, has (+2/0) at 0.24 eV; (0/−1) at 0.95 eV.", "At a charge of −1, with four unpaired electrons and 94% of the atoms' spin on one Fe, it has 5 S at 2.29 to 2.64 Å, where Y had 7 S at 2.74 to 2.81 Å (of which 2 S are now 3.36 Å away), and lies 0.6 Å off the site. At a charge of 0, with five unpaired electrons and 85% of the atoms' spin on one Fe, it has 5 S at 2.23 to 2.57 Å, where Y had 7 S at 2.74 to 2.81 Å (of which 2 S are now 3.45 to 3.48 Å away), and lies 0.7 Å off the site. At a charge of +2, with three unpaired electrons and 90% of the atoms' spin on one Fe, it has 6 S at 2.27 to 2.96 Å, where Y had 7 S at 2.74 to 2.81 Å (of which 1 S is now 3.54 Å away), and lies 0.6 Å off the site, and one S atom has moved 1.1 Å towards the defect's site, and two S have formed a bond of 2.07 Å.", "In HSE06 some of the charge is in a band at a charge of −3, so that state is left out.", "At a charge of +2, HSE06 leaves a force of 0.8 eV/Å, net of any in the perfect cell, on an atom, so that state might gain up to some tenths of an eV by relaxing.", "Where Fe has a partly filled d or f shell, its levels are less sure, since its structures and spins come from semilocal functionals, and a hybrid too can misplace such a shell. That near the valence-band top, and at so high a charge, (+2/0) may not lie in the gap at all, given the error of the correction for the cell's size.", "The remaining notes are on the crystal's structure and ground state.", "The crystal lies 17 meV per atom above another structure of this formula, one built by analogy with a form of Tm₂S₃, in space group Ia-3.", "Another structure of this formula, a measured one (COD 4030479) in space group P2_1/m, lies 7 meV per atom below the crystal.", "At its size, the gap in r²SCAN is typically 20 to 40% too narrow, by our tests, and can be under half the real one."]}, "run_times": {"this_property": ["Our DFT code, r²SCAN single point (20 atoms, 24 k-points): 11 s on 4 vCPUs (Intel Xeon).", "Our DFT code, HSE06 single point (20 atoms, 32 k-points): 57 s on 32 vCPUs (Intel Xeon).", "Our DFT code, r²SCAN single point with band energies (20 atoms, 48 k-points, bands at 4 k-points): 18 s on 4 vCPUs (Intel Xeon).", "Our DFT code, r²SCAN DFPT Γ-point phonons, permittivity and Born charges with their ground state (20 atoms, 72 k-points, further k-points of its own for the field's response): 2.7 min on 16 vCPUs (AMD EPYC).", "pydefect, finite-size charge corrections, 52 runs: 2 to 4 s each on 4 vCPUs, summing to 2.5 min.", "Its runs, timed or not, include those on the perfect crystal, and the semilocal search for the defect's structures."]}}